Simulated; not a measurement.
{"formula": "Zr2RuZn", "space_group": "P4/mmm", "property": "plasma frequency and Fermi velocity", "method": {"name": "r²SCAN", "program": "The DFT code and BoltzTraP2 26.3.1", "known_error": "In our tests on 28 metals, its plasma frequencies missed the measured ones by 13% in the median and were mostly too high, most of all in the magnets Fe and FeSn, at 1.7 and 2.6 times the measured."}, "notes": ["BoltzTraP2 interpolated the bands from 1680 irreducible k-points. The sums over the Fermi surface are at 300 K, without spin–orbit coupling. The plasma frequency is Drude's, unscreened. All electrons are taken to have one mean free path λ, which isn't calculated. Correlations that make electrons heavier are left out."], "values": {"plasma_frequency_eV": 3.24, "rms_fermi_velocity_1e5_m_per_s": 4.64, "resistivity_times_mean_free_path_1e-16_ohm_m2": 22.8}, "structure": {"cell": {"a": 3.274, "c": 6.665}, "sites": [["Zr", "2g", 0, 0, 0.2432], ["Ru", "1c", 0.5, 0.5, 0], ["Zn", "1d", 0.5, 0.5, 0.5]], "relaxed_in": "r²SCAN", "starting_structure": "a calculated one from the Alexandria database"}, "ground_state": {"method": "r²SCAN", "program": "dft", "energy_above_hull_meV_per_atom": 35, "magnetic_order": "none"}, "notes_on_the_results": {"notes": ["On their own k-mesh, these sums have 0.33 states per eV and atom at the Fermi level.", "The resistivity times λ is 24.4 × 10⁻¹⁶ Ω m² in the ab plane and 20.1 along c, with a harmonic mean of 22.8."]}, "run_times": {"this_property": ["r²SCAN single point with band energies, 6 runs (4 atoms, 576 k-points): from 8 s (bands at 108 k-points) to 15 s (bands at 320 k-points) on 4 vCPUs (AMD EPYC), summing to 72 s.", "r²SCAN single point with band energies (4 atoms, 576 k-points, bands at 1,680 k-points): 6 s on 16 vCPUs (AMD EPYC).", "BoltzTraP2, band interpolation and Boltzmann transport, 4 runs (4 atoms, 4 bands): from 4 s (256 irreducible k-points) to 20 s (1,680 irreducible k-points) on 4 vCPUs (AMD EPYC), summing to 34 s.", "Together these used 8.7 vCPU-minutes."]}}